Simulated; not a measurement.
{"formula": "Mg3Ag2Zn9", "space_group": "Immm", "property": "plasma frequency and Fermi velocity", "method": {"name": "r²SCAN", "program": "The DFT code and BoltzTraP2 26.3.1", "known_error": "In our tests on 28 metals, its plasma frequencies missed the measured ones by 13% in the median and were mostly too high, most of all in the magnets Fe and FeSn, at 1.7 and 2.6 times the measured."}, "notes": ["BoltzTraP2 interpolated the bands from 2493 irreducible k-points. The sums over the Fermi surface are at 300 K, without spin–orbit coupling. The plasma frequency is Drude's, unscreened. All electrons are taken to have one mean free path λ, which isn't calculated. Correlations that make electrons heavier are left out."], "structure": {"cell": {"a": 4.308, "b": 8.635, "c": 12.636}, "sites": [["Mg", "2a", 0, 0, 0], ["Mg", "4i", 0, 0, 0.3005], ["Ag", "4h", 0, 0.1919, 0.5], ["Zn", "2d", 0.5, 0, 0.5], ["Zn", "8l", 0, 0.27, 0.1263], ["Zn", "8l", 0, 0.3554, 0.3198]], "relaxed_in": "r²SCAN", "starting_structure": "a calculated one from the Alexandria database"}, "values": {"plasma_frequency_eV": 6.28, "rms_fermi_velocity_1e5_m_per_s": 9.35, "resistivity_times_mean_free_path_1e-16_ohm_m2": 12.5, "lowest_plasma_frequency_eV": 5.89, "highest_plasma_frequency_eV": 6.76, "resistivity_times_mean_free_path_along_best_axis_1e-16_ohm_m2": 10.8, "resistivity_times_mean_free_path_along_worst_axis_1e-16_ohm_m2": 14.4}, "ground_state": {"method": "r²SCAN", "program": "dft", "energy_above_hull_meV_per_atom": 92, "magnetic_order": "none"}, "notes_on_the_results": {"notes": ["The plasma frequency is 6.76 eV along a, 6.17 along b and 5.89 along c, with a root mean square of 6.28. On their own k-mesh, these sums have 0.29 states per eV and atom at the Fermi level.", "The resistivity times λ is 10.8 × 10⁻¹⁶ Ω m² along a, 12.7 along b and 14.4 along c, with a harmonic mean of 12.5."]}, "run_times": {"this_property": ["r²SCAN single point with band energies, 11 runs (14 atoms, 288 k-points): from 8 s (bands at 64 k-points) to 48 s (bands at 403 k-points) on 16 vCPUs, summing to 5.8 min.", "BoltzTraP2, band interpolation and Boltzmann transport, 5 runs (14 atoms, 9 bands): from 12 s (154 irreducible k-points) to 59 s (2,493 irreducible k-points) on 4 vCPUs (AMD EPYC), summing to 2.1 min.", "Together these used 1.7 vCPU-hours."]}}